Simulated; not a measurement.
{"formula": "CaPd2Al2", "space_group": "P4/nmm", "property": "orbital make-up of the electronic states", "method": {"name": "r²SCAN, with Löwdin's projections of the states", "program": "our DFT code", "known_error": "In our tests on 61 crystals, our DFT code and VASP agreed within 0.05 eV on a centre and 1 point on a share nine times in ten, but another choice of orbitals often changes a share by 10 to 60% of itself, and typically moves a centre by 0.1 eV, or by 0.3 for an early metal's d and 0.7 for a metal's p."}, "notes": ["Our DFT code projects the states on free atoms' orbitals, made orthogonal by Löwdin's method, and our own script averages over energy, so counts and shares are approximate.", "A shell's centre is the mean energy of the middle 80% of its filled states, over all its element's atoms, and its marks are the means around their 10% and 90% points. Its count includes its share of the bonds, so a formally empty shell has one too.", "Energies are from the Fermi level, and states are counted down to −12 eV, or −17 for Al 3p. A shell may have gaps between its marks, so its centre is a mean and needn't be a level. Weight in a distant band can pull a mark far out, and the centre too.", "Densities of states are of both spins, and are converged to about 5%, except beside narrow peaks and in dips. Those at the Fermi level are averaged over about 0.1 eV, so beside a steep edge they take in its tail.", "The rest of the states lies in shells that aren't named, such as most elements' outer s, or in no orbital, as between the atoms. Most metals' empty p shells aren't projected on, so their neighbours' counts and shares take in part of that weight.", "The empty d shell of Ca is projected on for the shares, and not for the counts.", "The d shell of Ca is wide enough to take in part of the neighbours' states, so its weight at the Fermi level can be too high."], "structure": {"origin_choice": 2, "cell": {"a": 4.33, "c": 10.07}, "sites": [["Ca", "2c", 0.25, 0.25, 0.2455], ["Pd", "2a", 0.75, 0.25, 0], ["Pd", "2c", 0.25, 0.25, 0.6318], ["Al", "2b", 0.75, 0.25, 0.5], ["Al", "2c", 0.25, 0.25, 0.8777]], "relaxed_in": "r²SCAN", "starting_structure": "a calculated one from the Alexandria database"}, "values": {"filled_shells": {"Pd 4d": {"electrons_per_atom": 9.4, "centre_eV": -3.79, "lower_mark_eV": -5.0, "upper_mark_eV": -2.6}, "Al 3p": {"electrons_per_atom": 2.3, "centre_eV": -2.9, "lower_mark_eV": -5.8, "upper_mark_eV": -0.4}}, "states_at_the_fermi_level_per_eV_per_atom": 0.48, "mean_states_per_eV_per_atom_in_ranges_from_the_fermi_level": {"−1.5 to 0 eV": 0.36, "−0.3 to 0 eV": 0.48, "0 to 0.3 eV": 0.5, "0 to 1.5 eV": 0.45}, "shares_at_the_fermi_level_percent": {"Al 3p": 47, "Pd 4d": 19, "Ca 3d": 17, "the rest": 17}, "states_at_the_fermi_level_per_eV_per_atom_of_its_element": {"Ca 3d": 0.4, "Pd 4d": 0.23, "Al 3p": 0.56}}, "ground_state": {"method": "r²SCAN", "program": "our DFT code", "energy_above_hull_meV_per_atom": 29, "magnetic_order": "none"}, "notes_on_the_results": {"notes": ["Within 1.5 eV of the Fermi level the density of states, per eV and atom and averaged over about 0.1 eV, is highest (0.54) at +0.35 eV. Within 1.5 eV of the Fermi level it is lowest (0.25) at −1.25 eV."]}, "run_times": {"this_property": ["Our DFT code, r²SCAN single point with density of states, 2 runs (10 atoms, 256 k-points, 1,575-point k-mesh for the density of states): 13 s each on 16 vCPUs (AMD EPYC).", "Of these, the runs added for the analysis of the shells (methods run: r²SCAN) used 3.5 vCPU-minutes.", "Of these, the runs added for the analysis of the Fermi level (methods run: r²SCAN) used 3.5 vCPU-minutes.", "A calculation may also rest on runs that weren't added for it."]}}